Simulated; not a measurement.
{"formula": "Mo2Ru6B", "space_group": "Fm-3m", "property": "electric field gradients and quadrupole couplings", "method": {"name": "r²SCAN", "program": "dft", "known_error": "In our tests on 74 crystals, 83 quadrupole couplings of various elements lay typically 10% from the measured ones, and within 25% four times in five, though small ones can be far off."}, "notes": ["The gradients are for atoms at rest. Vzz is the tensor's principal value of largest size. A coupling is the size of eQVzz/h, for the isotope's tabulated quadrupole moment Q (Stone, IAEA, INDC(NDS)-0833, 2021)."], "values": {"sites": {"Mo": {"Vzz_1e21_V_per_m2": 0.0}, "Ru": {"Vzz_1e21_V_per_m2": -5.5, "asymmetry": 0.0, "Vzz_axis": "along ⟨100⟩ (towards a neighbouring B)", "isotope": "101Ru", "quadrupole_coupling_size_MHz": 61.1, "highest_NQR_line_MHz": 18.3}, "B": {"Vzz_1e21_V_per_m2": 0.0}}}, "structure": {"cell": {"a": 7.822}, "sites": [["Mo", "8c", 0.25, 0.25, 0.25], ["Ru", "24e", 0.26, 0, 0], ["B", "4a", 0, 0, 0]], "relaxed_in": "r²SCAN", "starting_structure": "a calculated one from the Alexandria database"}, "ground_state": {"method": "r²SCAN", "program": "dft", "energy_above_hull_meV_per_atom": 59, "magnetic_order": "none"}, "notes_on_the_results": {"notes": ["Among the atoms of Ru, Vzz lies along 3 different directions.", "By Löwdin's projections, Ru's d orbitals hold 7.22 electrons, and dxy + dx²−y² − (dxz + dyz)/2 − dz² is +0.01, with z along the axis of Vzz. These counts move charge from anions to cations, so they compare only between sites with like neighbours, and to about 0.03 electron. A positive imbalance makes Vzz more positive, but uneven p orbitals, which aren't counted, often outweigh it."]}, "run_times": {"this_property": ["r²SCAN single point with electric field gradients, 2 runs (9 atoms): 22 s (12×12×12 k-mesh) and 29 s (15×15×15 k-mesh) on 4 vCPUs (Intel Xeon).", "r²SCAN single point (9 atoms, 9×9×9 k-mesh): 13 s on 4 vCPUs (Intel Xeon).", "Together these used 4.3 vCPU-minutes."]}}